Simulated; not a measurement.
{"formula": "Li2CeYSe4", "space_group": "P2/m", "property": "orbital make-up of the electronic states", "method": {"name": "r²SCAN, with Löwdin's projections of the states", "program": "our DFT code", "known_error": "In our tests on 61 crystals, our DFT code and VASP agreed within 0.05 eV on a centre and 1 point on a share nine times in ten, but another choice of orbitals often changes a share by 10 to 60% of itself, and typically moves a centre by 0.1 eV, or by 0.3 for an early metal's d and 0.7 for a metal's p."}, "notes": ["Our DFT code projects the states on free atoms' orbitals, made orthogonal by Löwdin's method, and our own script averages over energy, so counts and shares are approximate.", "A shell's centre is the mean energy of the middle 80% of its filled states, over all its element's atoms, and its marks are the means around their 10% and 90% points. Its count includes its share of the bonds, so a formally empty shell has one too.", "The shares of the highest filled and the lowest empty state are means over any states that are degenerate with them. Those within 0.3 eV can differ, since a flatter band nearby can outweigh that state.", "The rest of the states lies in shells that aren't named, such as most elements' outer s, or in no orbital, as between the atoms. Most metals' empty p shells aren't projected on, so their neighbours' counts and shares take in part of that weight.", "The d shells of Ce and Y are wide enough to take in part of the neighbours' states, so their weight in the filled states can be too high.", "These states are calculated without spin–orbit coupling, which would split Ce 4f and Se 4p.", "The remaining notes are on the crystal's structure and ground state.", "r²SCAN leaves the 4f electron of trivalent Ce at the Fermi level, which can make an insulator a metal. A partly filled 4f shell has several states in r²SCAN, and a calculation can end in one that is up to 0.1 eV per atom above the lowest.", "Beside the open 4f shell of trivalent Ce, Eu or Yb, the gap in r²SCAN usually opens at the 4f levels, and was 4 to 8 times too narrow in our tests on five oxides.", "r²SCAN can choose the wrong magnetic order, or give one to a crystal that really has none."], "caution": "The crystal's structure or ground state is in some doubt; see the notes after the results.", "values": {"filled_shells": {"Ce 5d": {"electrons_per_atom": 1.8, "centre_eV": null, "lower_mark_eV": null, "upper_mark_eV": -2.4}, "Ce 4f": {"electrons_per_atom": 1.2, "centre_eV": -0.29, "lower_mark_eV": -2.3, "upper_mark_eV": 0.0}, "Y 4d": {"electrons_per_atom": 1.7, "centre_eV": null, "lower_mark_eV": null, "upper_mark_eV": -2.4}, "Se 4p": {"electrons_per_atom": 4.8, "centre_eV": -3.02, "lower_mark_eV": -4.2, "upper_mark_eV": -2.0}}, "shares_within_0.3_eV_of_the_valence_band_top_percent": {"Ce 4f": 99}, "shares_within_0.3_eV_of_the_conduction_band_bottom_percent": {"Ce 4f": 62, "Y 4d": 17, "Ce 5d": 15, "Se 4p": 3, "the rest": 3}, "shares_of_the_highest_filled_state_percent": {"Ce 4f": 100}, "shares_of_the_lowest_empty_state_percent": {"Y 4d": 45, "Ce 5d": 40, "Se 4p": 8, "the rest": 7}, "other_spins_edge_below_the_valence_band_top_eV": 1.38, "other_spins_edge_above_the_conduction_band_bottom_eV": 0.09, "top_and_bottom_have_opposite_spins": false}, "structure": {"cell": {"a": 6.93, "b": 4.155, "c": 7.205, "beta": 110.18}, "sites": [["Li", "1a", 0, 0, 0], ["Li", "1f", 0, 0.5, 0.5], ["Ce", "1e", 0.5, 0.5, 0], ["Y", "1g", 0.5, 0, 0.5], ["Se", "2m", 0.2433, 0, 0.7389], ["Se", "2n", 0.2473, 0.5, 0.2575]], "relaxed_in": "r²SCAN", "starting_structure": "a calculated one from the Alexandria database"}, "ground_state": {"method": "r²SCAN", "program": "our DFT code", "energy_above_hull_meV_per_atom": 4, "magnetic_order": "ferromagnetic", "kind_of_order_is_decided_in_this_method": false}, "notes_on_the_results": {"notes": ["Part of Ce 5d lies far down, among the s bands, which pull its lower mark down to −12.0 eV, and can pull its centre too, which comes out at −4.12 eV, so neither is given as a value.", "Part of Y 4d lies far down, among the s bands, which pull its lower mark down to −11.5 eV, and can pull its centre too, which comes out at −3.98 eV, so neither is given as a value.", "Energies are from the valence-band top, and states are counted down to −12 eV, or −17 for Ce 5d, Y 4d and Se 4p. A shell may have gaps between its marks, so its centre is a mean and needn't be a level. Weight in a distant band can pull a mark far out, and the centre too.", "The remaining notes are on the crystal's structure and ground state.", "The magnetic order is undecided, since the lowest states are too close to rank with confidence.", "The gap depends on the order: in r²SCAN and on the same k-points, another state, with opposed spins and no net moment, has a gap that is 0.09 eV wider."]}, "run_times": {"this_property": ["Our DFT code, r²SCAN single point with density of states (8 atoms, 175 k-points, 936-point k-mesh for the density of states, spin-polarised): 84 s on 16 vCPUs (Intel Xeon)."]}}